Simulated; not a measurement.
{"formula": "Zr4Ru5In", "space_group": "P4/mmm", "property": "plasma frequency and Fermi velocity", "method": {"name": "r²SCAN", "program": "The DFT code and BoltzTraP2 26.3.1", "known_error": "In our tests on 28 metals, its plasma frequencies missed the measured ones by 13% in the median and were mostly too high, most of all in the magnets Fe and FeSn, at 1.7 and 2.6 times the measured."}, "notes": ["BoltzTraP2 interpolated the bands from 795 irreducible k-points. The sums over the Fermi surface are at 300 K, without spin–orbit coupling. The plasma frequency is Drude's, unscreened. All electrons are taken to have one mean free path λ, which isn't calculated. Correlations that make electrons heavier are left out."], "values": {"plasma_frequency_eV": 4.06, "rms_fermi_velocity_1e5_m_per_s": 7.06, "resistivity_times_mean_free_path_1e-16_ohm_m2": 21.9, "lowest_plasma_frequency_eV": 3.23, "highest_plasma_frequency_eV": 4.42, "resistivity_times_mean_free_path_along_best_axis_1e-16_ohm_m2": 18.6, "resistivity_times_mean_free_path_along_worst_axis_1e-16_ohm_m2": 33.9}, "structure": {"cell": {"a": 3.262, "c": 16.134}, "sites": [["Zr", "2g", 0, 0, 0.1018], ["Zr", "2g", 0, 0, 0.3056], ["Ru", "1c", 0.5, 0.5, 0], ["Ru", "2h", 0.5, 0.5, 0.1998], ["Ru", "2h", 0.5, 0.5, 0.3979], ["In", "1b", 0, 0, 0.5]], "relaxed_in": "r²SCAN", "starting_structure": "a calculated one from the Open Quantum Materials Database"}, "ground_state": {"method": "r²SCAN", "program": "dft", "energy_above_hull_meV_per_atom": 23, "magnetic_order": "none"}, "notes_on_the_results": {"notes": ["The plasma frequency is 4.42 eV in the ab plane and 3.23 along c, with a root mean square of 4.06. On their own k-mesh, these sums have 0.22 states per eV and atom at the Fermi level.", "The resistivity times λ is 18.6 × 10⁻¹⁶ Ω m² in the ab plane and 33.9 along c, with a harmonic mean of 21.9."]}, "run_times": {"this_property": ["r²SCAN single point with band energies (10 atoms, 288 k-points, bands at 56 k-points): 15 s on 4 vCPUs (AMD EPYC).", "r²SCAN single point with band energies, 6 runs (10 atoms, 288 k-points): from 8 s (bands at 128 k-points) to 22 s (bands at 320 k-points) on 16 vCPUs, summing to 1.8 min.", "BoltzTraP2, band interpolation and Boltzmann transport, 4 runs (10 atoms, 8 bands): from 4 s (56 irreducible k-points) to 10 s (795 irreducible k-points) on 4 vCPUs (Intel Xeon), summing to 25 s.", "Together these used 32 vCPU-minutes."]}}